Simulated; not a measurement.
{"formula": "La4RuZn", "space_group": "F-43m", "property": "Mössbauer parameters", "of": {"nucleus": "99Ru"}, "method": {"name": "r²SCAN", "program": "dft", "known_error": "In our tests its isomer shifts missed 11 measured ones by 0.06 mm/s on average, of a range of 1.9."}, "notes": ["The parameters are for atoms at rest. Velocities are for the γ ray of 89.4 keV. The coupling is eQVzz, for the excited level's tabulated quadrupole moment Q of +231 mb (Stone, IAEA, INDC(NDS)-0833, 2021).", "The isomer shift is against Ru metal, from the density at the nucleus by a straight line that is fitted to the measured shifts of 11 sites. Four of those are complex ions, which we calculated in salts of our own choice. We haven't compared this nucleus's calculated couplings with measured ones."], "structure": {"cell": {"a": 14.014}, "sites": [["La", "16e", 0.0986, 0.0986, 0.0986], ["La", "24f", 0.3093, 0, 0], ["La", "24g", 0.5585, 0.25, 0.25], ["Ru", "16e", 0.8862, 0.8862, 0.8862], ["Zn", "16e", 0.3235, 0.3235, 0.3235]], "relaxed_in": "r²SCAN", "starting_structure": "a calculated one from the Alexandria database"}, "values": {"sites": {"Ru": {"isomer_shift_mm_per_s": 0.2, "quadrupole_coupling_mm_per_s": 0.46, "Vzz_1e21_V_per_m2": 5.96, "asymmetry": 0, "Vzz_axis": "along ⟨111⟩"}}}, "ground_state": {"method": "r²SCAN", "program": "dft", "energy_above_hull_meV_per_atom": 22, "magnetic_order": "none"}, "notes_on_the_results": {"notes": ["By Löwdin's projections, Ru's d orbitals hold 7.49 electrons, and dxy + dx²−y² − (dxz + dyz)/2 − dz² is −0.08, with z along the axis of Vzz. These counts move charge from anions to cations, so they compare only between sites with like neighbours, and to about 0.03 electron. A positive imbalance makes Vzz more positive, but uneven p orbitals, which aren't counted, often outweigh it."]}, "run_times": {"this_property": ["r²SCAN single point with electric field gradients (24 atoms, 7×7×7 k-mesh): 20 s on 16 vCPUs (AMD EPYC).", "r²SCAN single point with electric field gradients (24 atoms, 5×5×5 k-mesh): 70 s on 4 vCPUs (Intel Xeon).", "r²SCAN single point (24 atoms, 5×5×5 k-mesh): 1.7 min on 4 vCPUs (Intel Xeon).", "Together these used 17 vCPU-minutes."]}}